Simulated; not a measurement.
{"formula": "Ba2MgPt3Ge4", "space_group": "P-4m2", "property": "plasma frequency and Fermi velocity", "method": {"name": "r²SCAN", "program": "The DFT code and BoltzTraP2 26.3.1", "known_error": "In our tests on 28 metals, its plasma frequencies missed the measured ones by 13% in the median and were mostly too high, most of all in the magnets Fe and FeSn, at 1.7 and 2.6 times the measured."}, "notes": ["BoltzTraP2 interpolated the bands from 252 irreducible k-points. The sums over the Fermi surface are at 300 K, without spin–orbit coupling. The plasma frequency is Drude's, unscreened. All electrons are taken to have one mean free path λ, which isn't calculated. Correlations that make electrons heavier are left out."], "structure": {"cell": {"a": 4.519, "c": 10.529}, "sites": [["Ba", "2g", 0, 0.5, 0.2558], ["Mg", "1a", 0, 0, 0], ["Pt", "1b", 0.5, 0.5, 0], ["Pt", "2g", 0, 0.5, 0.6136], ["Ge", "1c", 0.5, 0.5, 0.5], ["Ge", "1d", 0, 0, 0.5], ["Ge", "2g", 0, 0.5, 0.8627]], "relaxed_in": "r²SCAN", "starting_structure": "a calculated one from the Alexandria database"}, "values": {"plasma_frequency_eV": 4.29, "rms_fermi_velocity_1e5_m_per_s": 5.56, "resistivity_times_mean_free_path_1e-16_ohm_m2": 15.7, "lowest_plasma_frequency_eV": 3.42, "highest_plasma_frequency_eV": 4.66, "resistivity_times_mean_free_path_along_best_axis_1e-16_ohm_m2": 13.3, "resistivity_times_mean_free_path_along_worst_axis_1e-16_ohm_m2": 24.9}, "ground_state": {"method": "r²SCAN", "program": "dft", "energy_above_hull_meV_per_atom": 86, "magnetic_order": "none"}, "notes_on_the_results": {"notes": ["The plasma frequency is 4.66 eV in the ab plane and 3.42 along c, with a root mean square of 4.29. On their own k-mesh, these sums have 0.49 states per eV and atom at the Fermi level.", "The resistivity times λ is 13.3 × 10⁻¹⁶ Ω m² in the ab plane and 24.9 along c, with a harmonic mean of 15.7."]}, "run_times": {"this_property": ["r²SCAN single point with band energies (10 atoms, 196 k-points, bands at 50 k-points): 23 s on 4 vCPUs (Intel Xeon).", "r²SCAN single point with band energies, 4 runs (10 atoms, 196 k-points): from 15 s (bands at 105 k-points) to 37 s (bands at 320 k-points) on 16 vCPUs, summing to 1.8 min.", "BoltzTraP2, band interpolation and Boltzmann transport, 3 runs (10 atoms, 7 bands): from 4 s (50 irreducible k-points) to 7 s (252 irreducible k-points) on 4 vCPUs (AMD EPYC), summing to 17 s.", "Together these used 31 vCPU-minutes."]}}